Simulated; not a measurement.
{"series": "Ions by the loss of SiH3 from Sn(SiH3)ₙ, in the gas", "what_changes": "the number of SiH3 ligands, n", "about": "These values are gathered from the members' own records, and the series may have further members that aren't given here. A pair of members is compared in the methods that have both. The methods disagree on it if two put it in opposite orders, each by more than any stated margin, and it's otherwise too close to tell if one is within that margin. Signs are counted likewise. A percentage is null where the mean size is within the margin. Agreement between methods doesn't show that they're right.", "quantities": [{"quantity": "the threshold at 0 K of dissociative attachment, with the electron on what is lost, in eV", "methods_and_checks": ["A threshold is the least energy that an electron has to bring for the parts at rest, with no barrier or resonance calculated, and a negative one means that the step gives out energy. Single points in PySCF, in a triple-zeta basis with diffuse functions (quadruple zeta for CCSD(T)), on ωB97X-D3(BJ) structures, with a shared spin–orbit shift and, unless the value is vertical, zero-point energy. A member may never have been made. Each ion has the lowest form that any start reached. Other isomers weren't searched for, and may lie lower. Thresholds of attachment aren't checked against measurements."], "members": [{"member": "e⁻ + Sn(SiH3) → Sn + SiH3⁻", "note": "One determinant may give only part of the spin–orbit lowering of the free Sn, so thresholds that produce it may be too high.", "ωB97M-V": 0.73, "PBE0-D3(BJ)": 0.85, "r²SCAN-D4": 0.82, "B2GP-PLYP-D3(BJ)": 0.93, "CCSD(T)": 0.74}, {"member": "e⁻ + Sn(SiH3)2 → Sn(SiH3) + SiH3⁻", "ωB97M-V": 0.78, "PBE0-D3(BJ)": 0.88, "r²SCAN-D4": 0.8, "B2GP-PLYP-D3(BJ)": 0.99, "CCSD(T)": 0.82}, {"member": "e⁻ + Sn(SiH3)3 → Sn(SiH3)2 + SiH3⁻", "ωB97M-V": 0.54, "PBE0-D3(BJ)": 0.69, "r²SCAN-D4": 0.71, "B2GP-PLYP-D3(BJ)": 0.74, "CCSD(T)": 0.58}, {"member": "e⁻ + Sn(SiH3)4 → Sn(SiH3)3 + SiH3⁻", "ωB97M-V": 1.31, "PBE0-D3(BJ)": 1.37, "r²SCAN-D4": 1.26, "B2GP-PLYP-D3(BJ)": 1.51, "CCSD(T)": 1.37}], "agreement": {"margin": 0.05, "all methods": {"on_each_member's_sign": {"agree": 4, "disagree": 0}, "on_each_pair's_order": {"agree": 5, "disagree": 0, "too_close_to_tell": 1}}, "PBE0-D3(BJ) against ωB97M-V": {"on_each_member's_sign": {"agree": 4, "disagree": 0}, "on_each_pair's_order": {"agree": 5, "disagree": 0, "too_close_to_tell": 1}, "mean_difference": 0.107, "mean_absolute_difference_as_percent_of_the_mean_size": 12.8, "mean_absolute_difference_in_changes_between_members_as_percent_of_their_mean_size": 12.3}, "r²SCAN-D4 against ωB97M-V": {"on_each_member's_sign": {"agree": 4, "disagree": 0}, "on_each_pair's_order": {"agree": 5, "disagree": 0, "too_close_to_tell": 1}, "mean_difference": 0.0575, "mean_absolute_difference_as_percent_of_the_mean_size": 9.8, "mean_absolute_difference_in_changes_between_members_as_percent_of_their_mean_size": 30.9}, "B2GP-PLYP-D3(BJ) against ωB97M-V": {"on_each_member's_sign": {"agree": 4, "disagree": 0}, "on_each_pair's_order": {"agree": 5, "disagree": 0, "too_close_to_tell": 1}, "mean_difference": 0.202, "mean_absolute_difference_as_percent_of_the_mean_size": 24.1, "mean_absolute_difference_in_changes_between_members_as_percent_of_their_mean_size": 1.3}, "CCSD(T) against ωB97M-V": {"on_each_member's_sign": {"agree": 4, "disagree": 0}, "on_each_pair's_order": {"agree": 5, "disagree": 0, "too_close_to_tell": 1}, "mean_difference": 0.0375, "mean_absolute_difference_as_percent_of_the_mean_size": 4.5, "mean_absolute_difference_in_changes_between_members_as_percent_of_their_mean_size": 6.4}}}, {"quantity": "the threshold at 0 K of dissociative ionisation, in eV", "methods_and_checks": ["A threshold is the least energy that an electron has to bring for the parts at rest, with no barrier or resonance calculated, and a negative one means that the step gives out energy. Single points in PySCF, in a triple-zeta basis with diffuse functions (quadruple zeta for CCSD(T)), on ωB97X-D3(BJ) structures, with a shared spin–orbit shift and, unless the value is vertical, zero-point energy. A member may never have been made. Each ion has the lowest form that any start reached. Other isomers weren't searched for, and may lie lower. The check that follows covers only the members that are marked as within it. On 16 measured thresholds of dissociative ionisation (of halomethanes, three hydrides and three carbonyls), ωB97M-V is off by a mean of 0.25 eV (2.1%), which passes the limit of 3% that was set beforehand, as do its trends."], "members": [{"member": "e⁻ + Sn(SiH3) → Sn⁺ + SiH3 + 2 e⁻", "ωB97M-V": 9.22, "PBE0-D3(BJ)": 9.32, "r²SCAN-D4": 9.34, "B2GP-PLYP-D3(BJ)": 9.24, "CCSD(T)": 9.25}, {"member": "e⁻ + Sn(SiH3)2 → Sn(SiH3)⁺ + SiH3 + 2 e⁻", "ωB97M-V": 9.33, "PBE0-D3(BJ)": 9.36, "r²SCAN-D4": 9.35, "B2GP-PLYP-D3(BJ)": 9.33, "CCSD(T)": 9.33}, {"member": "e⁻ + Sn(SiH3)3 → Sn(SiH3)2⁺ (rearranged) + SiH3 + 2 e⁻", "note": "Sn(SiH3)2⁺ has 1 new Si–Si contact at a bonding distance (2.35 Å). So this value isn't comparable with an intact ion's.", "ωB97M-V": 9.37, "PBE0-D3(BJ)": 9.31, "r²SCAN-D4": 9.28, "B2GP-PLYP-D3(BJ)": 9.35, "CCSD(T)": 9.39}, {"member": "e⁻ + Sn(SiH3)4 → Sn(SiH3)3⁺ + SiH3 + 2 e⁻", "ωB97M-V": 9.52, "PBE0-D3(BJ)": 9.48, "r²SCAN-D4": 9.43, "B2GP-PLYP-D3(BJ)": 9.49, "CCSD(T)": 9.56}], "agreement": {"margin": 0.05, "all methods": {"on_each_member's_sign": {"agree": 4, "disagree": 0}, "on_each_pair's_order": {"agree": 3, "disagree": 2, "too_close_to_tell": 1}}, "PBE0-D3(BJ) against ωB97M-V": {"on_each_member's_sign": {"agree": 4, "disagree": 0}, "on_each_pair's_order": {"agree": 3, "disagree": 0, "too_close_to_tell": 3}, "mean_difference": 0.0075, "mean_absolute_difference_as_percent_of_the_mean_size": 0.6, "mean_absolute_difference_in_changes_between_members_as_percent_of_their_mean_size": 58.5}, "r²SCAN-D4 against ωB97M-V": {"on_each_member's_sign": {"agree": 4, "disagree": 0}, "on_each_pair's_order": {"agree": 3, "disagree": 1, "too_close_to_tell": 2}, "mean_difference": -0.01, "mean_absolute_difference_as_percent_of_the_mean_size": 0.9, "mean_absolute_difference_in_changes_between_members_as_percent_of_their_mean_size": 78.7}, "B2GP-PLYP-D3(BJ) against ωB97M-V": {"on_each_member's_sign": {"agree": 4, "disagree": 0}, "on_each_pair's_order": {"agree": 5, "disagree": 0, "too_close_to_tell": 1}, "mean_difference": -0.0075, "mean_absolute_difference_as_percent_of_the_mean_size": 0.2, "mean_absolute_difference_in_changes_between_members_as_percent_of_their_mean_size": 18.1}, "CCSD(T) against ωB97M-V": {"on_each_member's_sign": {"agree": 4, "disagree": 0}, "on_each_pair's_order": {"agree": 5, "disagree": 0, "too_close_to_tell": 1}, "mean_difference": 0.0225, "mean_absolute_difference_as_percent_of_the_mean_size": 0.2, "mean_absolute_difference_in_changes_between_members_as_percent_of_their_mean_size": 13.8}}}, {"quantity": "the threshold at 0 K of dissociative attachment, with the electron on what remains, in eV", "methods_and_checks": ["A threshold is the least energy that an electron has to bring for the parts at rest, with no barrier or resonance calculated, and a negative one means that the step gives out energy. Single points in PySCF, in a triple-zeta basis with diffuse functions (quadruple zeta for CCSD(T)), on ωB97X-D3(BJ) structures, with a shared spin–orbit shift and, unless the value is vertical, zero-point energy. A member may never have been made. Each ion has the lowest form that any start reached. Other isomers weren't searched for, and may lie lower. Thresholds of attachment aren't checked against measurements."], "members": [{"member": "e⁻ + Sn(SiH3) → Sn⁻ + SiH3", "ωB97M-V": 1.07, "PBE0-D3(BJ)": 0.92, "r²SCAN-D4": 0.73, "B2GP-PLYP-D3(BJ)": 1.05, "CCSD(T)": 0.88}, {"member": "e⁻ + Sn(SiH3)2 → Sn(SiH3)⁻ + SiH3", "ωB97M-V": 0.73, "PBE0-D3(BJ)": 0.61, "r²SCAN-D4": 0.37, "B2GP-PLYP-D3(BJ)": 0.76, "CCSD(T)": 0.61}, {"member": "e⁻ + Sn(SiH3)3 → Sn(SiH3)2⁻ + SiH3", "ωB97M-V": 0.09, "PBE0-D3(BJ)": 0.05, "r²SCAN-D4": -0.09, "B2GP-PLYP-D3(BJ)": 0.13, "CCSD(T)": 0.02}, {"member": "e⁻ + Sn(SiH3)4 → Sn(SiH3)3⁻ + SiH3", "ωB97M-V": 0.17, "PBE0-D3(BJ)": 0.13, "r²SCAN-D4": -0.02, "B2GP-PLYP-D3(BJ)": 0.21, "CCSD(T)": 0.13}], "agreement": {"margin": 0.05, "all methods": {"on_each_member's_sign": {"agree": 2, "disagree": 1, "too_close_to_tell": 1}, "on_each_pair's_order": {"agree": 6, "disagree": 0}}, "PBE0-D3(BJ) against ωB97M-V": {"on_each_member's_sign": {"agree": 3, "disagree": 0, "too_close_to_tell": 1}, "on_each_pair's_order": {"agree": 6, "disagree": 0}, "mean_difference": -0.0875, "mean_absolute_difference_as_percent_of_the_mean_size": 17.0, "mean_absolute_difference_in_changes_between_members_as_percent_of_their_mean_size": 11.7}, "r²SCAN-D4 against ωB97M-V": {"on_each_member's_sign": {"agree": 2, "disagree": 1, "too_close_to_tell": 1}, "on_each_pair's_order": {"agree": 6, "disagree": 0}, "mean_difference": -0.268, "mean_absolute_difference_as_percent_of_the_mean_size": 51.9, "mean_absolute_difference_in_changes_between_members_as_percent_of_their_mean_size": 19.7}, "B2GP-PLYP-D3(BJ) against ωB97M-V": {"on_each_member's_sign": {"agree": 4, "disagree": 0}, "on_each_pair's_order": {"agree": 6, "disagree": 0}, "mean_difference": 0.0225, "mean_absolute_difference_as_percent_of_the_mean_size": 6.3, "mean_absolute_difference_in_changes_between_members_as_percent_of_their_mean_size": 5.4}, "CCSD(T) against ωB97M-V": {"on_each_member's_sign": {"agree": 3, "disagree": 0, "too_close_to_tell": 1}, "on_each_pair's_order": {"agree": 6, "disagree": 0}, "mean_difference": -0.105, "mean_absolute_difference_as_percent_of_the_mean_size": 20.4, "mean_absolute_difference_in_changes_between_members_as_percent_of_their_mean_size": 14.3}}}]}